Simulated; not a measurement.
{"formula": "LaZn3In", "space_group": "Cmme", "property": "optical response and colour of a metal", "method": {"name": "r²SCAN", "program": "dft", "known_error": "In our tests on 21 metals, its reflectance near 633 nm missed the measured one by 4 percentage points in the median, but by 19 to 28 in copper, TiN and AuAl₂, and in an earlier test by 38 in VN."}, "notes": ["The spectrum is that of independent particles, without local fields or spin–orbit coupling. The free electrons' damping isn't calculated, but taken as 0.1 eV. The transitions between bands are smeared by 0.1 eV, and their lifetimes, which would smooth peaks and dips, are left out.", "A reflectance is a flat surface's at normal incidence, and the colour is that of its mirror reflection in daylight. They and ε are means over polarisations. The film is free-standing and has that mean ε, and the sunlight is AM1.5G. The sphere is far smaller than the wavelength, and a value for a range is a mean over photon energy.", "r²SCAN misplaces the f levels of La, so the transitions from or to them are unreliable.", "The lowest plasmon is taken as the first energy at which ε₁ rises through zero with an ε₂ under 2, or under 5 if that zero is sharp. The strongest peak of energy loss can lie far higher. Over 8 eV ε₁ often grazes zero, so the plasmon can be many eV wide, and another zero could have counted. Its energy hasn't been tested against measurement."], "structure": {"cell": {"a": 6.244, "b": 10.834, "c": 6.208}, "sites": [["La", "4g", 0, 0.25, 0.2515], ["Zn", "4a", 0.25, 0, 0], ["Zn", "8m", 0, 0.1366, 0.7746], ["In", "4b", 0.25, 0, 0.5]], "relaxed_in": "r²SCAN", "starting_structure": "a calculated one from the Alexandria database"}, "values": {"unscreened_plasma_energy_of_free_electrons_eV": 4.71, "least_unscreened_plasma_energy_over_polarisations_eV": 4.63, "polarisation_of_plasmon_and_onset": "none, as they are those of the mean ε", "lowest_plasmon_eV": 12.25, "interband_onset_eV": null, "reflectance_percent": {"450 nm": 52, "550 nm": 55, "633 nm": 56, "650 nm": 56}, "permittivity_at_633_nm": {"ε1": -2.2, "ε2": 21}, "interband_ε2": {"0.5 eV": 50, "0.75 eV": 37, "1 eV": 28, "1.25 eV": 22, "1.5 eV": 17, "2 eV": 20, "3 eV": 13, "5 eV": 7.7}, "plasmonic_quality_−ε1/ε2_at_633_nm": 0.11, "colour_CIELAB": {"L*": 79, "a*": -1, "b*": 2, "C*": 3}, "sunlight_absorbed_by_an_opaque_piece_percent": 40, "daylight_through_a_10_nm_film_percent": 24, "width_of_hyperbolic_range_eV": 0.0, "absorption_of_a_small_sphere_in_water_um2_per_um3": {"400 to 700 nm": 16, "700 to 1350 nm": 6.3}, "mean_interband_ε2_from_800_to_2500_nm": 29}, "ground_state": {"method": "r²SCAN", "program": "dft", "energy_above_hull_meV_per_atom": 1, "magnetic_order": "none"}, "notes_on_the_results": {"notes": ["The free electrons' plasma energy is 4.71 eV (4.7 along a, 4.8 along b and 4.6 along c). The mean ε₁ first rises through zero at 1.60 eV, but with an ε₂ of 19 that is too damped to count as a plasmon. The lowest zero that is sharp, or has little loss, is the plasmon at 12.25 eV.", "The mean ε₂ of the transitions between bands is already over 1 at 0.3 eV, the lowest energy that is looked at, so no onset is given. A clear window, in which it stays under 1 just above the plasmon, is looked for only where the plasmon lies under 5 eV.", "At 633 nm, depending on the polarisation, it reflects 59% along a, 50% along b and 59% along c, a contrast of 9 points.", "The absorption of a small sphere of it in water has no strong, clear peak between 0.5 and 5 eV, but rises to 64 μm² per μm³ by 5 eV. The sphere's plasmon needs ε₁ near −3.5 and a small ε₂.", "From 2.14 eV to 2.82 eV, ε₁ is negative for one polarisation and positive for another, and that is the widest of several such stretches. But to count as hyperbolic it has to be larger in size than ε₂ in both, and no such range is 0.05 eV wide. Within that stretch it comes nearest at 2.52 eV, where ε is −6.5 + 15i along a, 2.1 + 14i along b and −5.7 + 16i along c."]}, "run_times": {"this_property": ["r²SCAN single point with independent-particle optics (10 atoms, 300 k-points, 146 bands, k·p interpolation between the k-points): 2.3 min on 4 vCPUs (AMD EPYC)."]}}